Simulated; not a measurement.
{"formula": "VRu3", "space_group": "Pmm2", "property": "optical response and colour of a metal", "method": {"name": "r²SCAN", "program": "dft", "known_error": "In our tests on 21 metals, its reflectance near 633 nm missed the measured one by 4 percentage points in the median, but by 19 to 28 in copper, TiN and AuAl₂, and in an earlier test by 38 in VN."}, "notes": ["The spectrum is that of independent particles, without local fields or spin–orbit coupling. The free electrons' damping isn't calculated, but taken as 0.1 eV. The transitions between bands are smeared by 0.1 eV, and their lifetimes, which would smooth peaks and dips, are left out.", "A reflectance is a flat surface's at normal incidence, and the colour is that of its mirror reflection in daylight. They and ε are means over polarisations. The film is free-standing and has that mean ε, and the sunlight is AM1.5G. The sphere is far smaller than the wavelength, and a value for a range is a mean over photon energy. The dip is the lowest clear local minimum from 390 to 750 nm, and its place is only rough.", "The lowest plasmon is taken as the first energy at which ε₁ rises through zero with an ε₂ under 2, or under 5 if that zero is sharp. The strongest peak of energy loss can lie far higher. Over 8 eV ε₁ often grazes zero, so the plasmon can be many eV wide, and another zero could have counted. Its energy hasn't been tested against measurement."], "caution": "The crystal's structure or ground state is in some doubt; see the notes after the results.", "values": {"unscreened_plasma_energy_of_free_electrons_eV": 5.49, "least_unscreened_plasma_energy_over_polarisations_eV": 4.76, "polarisation_of_plasmon_and_onset": "along a", "lowest_plasmon_eV": 10.84, "interband_onset_eV": null, "reflectance_percent": {"450 nm": 71, "550 nm": 69, "633 nm": 67, "650 nm": 67}, "permittivity_at_633_nm": {"ε1": -0.8, "ε2": 48}, "dip_in_reflectance": {"wavelength_nm": 690, "reflectance_percent": 66}, "interband_ε2": {"0.5 eV": 173, "0.75 eV": 117, "1 eV": 78, "1.25 eV": 56, "1.5 eV": 48, "2 eV": 47, "3 eV": 30, "5 eV": 11}, "plasmonic_quality_−ε1/ε2_at_633_nm": 0.02, "colour_CIELAB": {"L*": 86, "a*": -1, "b*": -2, "C*": 2}, "sunlight_absorbed_by_an_opaque_piece_percent": 29, "daylight_through_a_10_nm_film_percent": 7, "width_of_hyperbolic_range_eV": 0.0, "absorption_of_a_small_sphere_in_water_um2_per_um3": {"400 to 700 nm": 6.2, "700 to 1350 nm": 2.6}, "mean_interband_ε2_from_800_to_2500_nm": 88}, "structure": {"cell": {"a": 2.755, "b": 4.239, "c": 4.603}, "sites": [["V", "1a", 0, 0, 0], ["Ru", "1b", 0, 0.5, 0.3576], ["Ru", "1c", 0.5, 0, 0.5092], ["Ru", "1d", 0.5, 0.5, 0.8724]], "relaxed_in": "r²SCAN", "starting_structure": "a calculated one from the Alexandria database"}, "ground_state": {"method": "r²SCAN", "program": "dft", "energy_above_hull_meV_per_atom": 90, "magnetic_order": "none"}, "notes_on_the_results": {"notes": ["The free electrons' plasma energy is 5.49 eV (6.3 along a, 4.8 along b and 5.3 along c). The plasmon is given for light polarised along a, where the crystal conducts best. With the transitions between bands, the lowest plasmon lies at 10.84 eV, where that polarisation's ε₁ rises through zero and ε₂, with the free electrons' part, is 0.83.", "For light polarised along a, the ε₂ of the transitions between bands is already over 1 at 0.3 eV, the lowest energy that is looked at, so no onset is given. A clear window, in which it stays under 1 just above the plasmon, is looked for only where the plasmon lies under 5 eV.", "At 633 nm, by axis, ε is −0.44 + 50i along a, −6.7 + 49i along b and 4.8 + 45i along c. Depending on the polarisation, it reflects 67% along a, 69% along b and 64% along c, a contrast of 5 points.", "The absorption of a small sphere of it in water has no strong, clear peak between 0.5 and 5 eV, but rises to 32 μm² per μm³ by 5 eV. The sphere's plasmon needs ε₁ near −3.5 and a small ε₂.", "From 1.61 eV to 2.25 eV, ε₁ is negative for one polarisation and positive for another, and that is the widest of several such stretches. But to count as hyperbolic it has to be larger in size than ε₂ in both, and no such range is 0.05 eV wide. Within that stretch it comes nearest at 1.96 eV, where ε is −0.45 + 50i along a, −6.8 + 48i along b and 4.8 + 45i along c.", "The remaining notes are on the crystal's structure and ground state.", "Another structure of this formula, one from the Materials Project in space group P6_3/mmc, lies 19 meV per atom below the crystal."]}, "run_times": {"this_property": ["r²SCAN single point with independent-particle optics (4 atoms, 1,078 k-points, 539-point k-mesh for the optics, 71 bands, k·p interpolation between the k-points): 78 s on 4 vCPUs (Intel Xeon)."]}}